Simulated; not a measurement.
{"formula": "NbNi3", "space_group": "I4/mmm", "property": "surface energy and work function", "of": {"face": "(1 1 2)", "termination": "NbNi3, with NbNi3 at 2.10 Å beneath it as cut"}, "method": {"name": "r²SCAN on a slab", "program": "dft", "known_error": "In our r²SCAN tests, work functions were 0.2 eV too low on average and up to 0.7 (37 faces of 16 crystals), and five elements' mean surface energies within 21% of measurement; compounds' are untested."}, "notes": ["The slab has no spin, so any moment that Ni would take up at the face is left out.", "The surface stress is rough: in our test on one face of a metal, it went from 0.8 to 1.9 N/m with the mesh and the thickness.", "The cut breaks 26.1 Nb–Ni (2.55 to 2.59 Å) and 26.1 Ni–Ni (2.55 to 2.59 Å) bonds per nm², for the two new faces together.", "The slab is bare and stoichiometric. A learned potential (PET-OMat) chose its cut and starting positions, from which r²SCAN relaxed it. A reconstruction may have been missed, and no other thickness was tried.", "The remaining notes are on the crystal's structure and ground state.", "A real form can lie above another if it is made at high pressure or temperature. DFT can also misrank two forms, as r²SCAN puts rutile above anatase, and hcp Co above bcc."], "structure": {"cell": {"a": 3.606, "c": 7.416}, "sites": [["Nb", "2a", 0, 0, 0], ["Ni", "2b", 0, 0, 0.5], ["Ni", "4d", 0, 0.5, 0.25]], "relaxed_in": "r²SCAN", "starting_structure": "a calculated one from the Materials Project", "slab": {"atoms": 28, "thickness_A": 14.7, "surface_cell": {"a": 4.5, "b": 5.1, "gamma": 90.0}}}, "values": {"surface_energy_J_per_m2": 2.41, "work_function_eV": 4.8, "tensile_surface_stress_averaged_over_directions_N_per_m": 3.2, "outer_atoms_move_out_from_slab_middle_A": {"Nb": -0.05, "Ni": -0.05}}, "ground_state": {"method": "r²SCAN", "program": "dft", "energy_above_hull_meV_per_atom": 7, "magnetic_order": "none"}, "notes_on_the_results": {"notes": ["The remaining notes are on the crystal's structure and ground state.", "The crystal lies 7 meV per atom above another structure of this formula, a measured one (COD 1522733) in space group Pmmn."]}, "run_times": {"this_property": ["The learned potential PET-OMat, first guess at the structure, which DFT may not use (4 atoms): 8 s on 4 vCPUs (Intel Xeon).", "The learned potential PET-OMat, screening and relaxations of candidate slabs, 3 runs (at most 112 atoms): from 22 s (1 face) to 99 s (13 faces) on 16 vCPUs, summing to 2.5 min.", "r²SCAN relaxation in a fixed cell, 4 runs (cell with vacuum): from 1.7 min (28 atoms, 64 k-points, 4 steps) to 5.2 min (40 atoms, 50 k-points, 4 steps) on 16 vCPUs, summing to 12 min.", "r²SCAN single point, 3 runs (cell with vacuum): from 67 s (20 atoms, 225 k-points) to 2.0 min (40 atoms, 105 k-points) on 16 vCPUs, summing to 5.0 min.", "r²SCAN single point, 5 runs: from 63 s (4 atoms, 4,050 k-points) to 2.7 min (16 atoms, 225 k-points, cell with vacuum) on 4 vCPUs (Intel Xeon), summing to 8.9 min.", "Together these used 5.7 vCPU-hours.", "These runs were for 4 cuts of its faces together."]}}